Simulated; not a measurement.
{"formula": "K2DyHoSe4", "space_group": "P2/m", "property": "band gap", "method": {"name": "HSE06, without phonons or spin–orbit coupling", "program": "our DFT code", "known_error": "In our tests on six semiconductors with 4f electrons in the core, HSE06's gap was narrower than the measured one, mostly an edge of absorption, by 0.35 eV on average and by up to 0.6."}, "notes": ["Real 4f levels can lie within the gap, and absorb light below it.", "Coordinates of k are in the reciprocal axes of the conventional cell.", "The remaining notes are on the crystal's structure and ground state.", "Dy and Ho are calculated as trivalent, with their 4f electrons held in the core, so those moments and levels are left out. Their PAW files are pslibrary's, regenerated with an added f projector that was set by agreement with VASP."], "values": {"band_gap_eV": 2.71, "gap_type": "direct", "valence_top_at": "Γ", "conduction_bottom_at": "Γ", "least_direct_gap_eV": 2.71}, "structure": {"cell": {"a": 7.2, "b": 4.155, "c": 7.923, "beta": 107.63}, "sites": [["K", "1a", 0, 0, 0], ["K", "1e", 0.5, 0.5, 0], ["Dy", "1f", 0, 0.5, 0.5], ["Ho", "1g", 0.5, 0, 0.5], ["Se", "2m", 0.2368, 0, 0.7073], ["Se", "2n", 0.2653, 0.5, 0.2932]], "relaxed_in": "r²SCAN+rVV10", "starting_structure": "a calculated one from the Alexandria database"}, "ground_state": {"method": "r²SCAN+rVV10", "program": "our DFT code", "energy_above_hull_meV_per_atom": 0, "band_gap_eV": 2.24, "magnetic_order_without_4f_moments": "none"}, "notes_on_the_results": {"notes": ["The conduction bands are as low at the zone-boundary point k = (0.5, 0.5, −0.5), to within 0.01 eV."]}, "run_times": {"this_property": ["Our DFT code, HSE06 single point with band energies (8 atoms, 50 k-points, bands at 4 k-points): 2.0 min on 16 vCPUs (Intel Xeon)."]}}